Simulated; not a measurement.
{"formula": "Sc2Mg2Pd3", "space_group": "R-3m", "property": "orbital make-up of the electronic states", "method": {"name": "r²SCAN, with Löwdin's projections of the states", "program": "our DFT code", "known_error": "In our tests on 61 crystals, our DFT code and VASP agreed within 0.05 eV on a centre and 1 point on a share nine times in ten, but another choice of orbitals often changes a share by 10 to 60% of itself, and typically moves a centre by 0.1 eV, or by 0.3 for an early metal's d and 0.7 for a metal's p."}, "notes": ["Our DFT code projects the states on free atoms' orbitals, made orthogonal by Löwdin's method, and our own script averages over energy, so counts and shares are approximate.", "A shell's centre is the mean energy of the middle 80% of its filled states, over all its element's atoms, and its marks are the means around their 10% and 90% points. Its count includes its share of the bonds, so a formally empty shell has one too.", "Energies are from the Fermi level, and states are counted down to −12 eV, or −17 for Sc 3d. A shell may have gaps between its marks, so its centre is a mean and needn't be a level. Weight in a distant band can pull a mark far out, and the centre too.", "Densities of states are of both spins, and are converged to about 5%, except beside narrow peaks and in dips. Those at the Fermi level are averaged over about 0.1 eV, so beside a steep edge they take in its tail.", "The d shell of Sc is wide enough to take in part of the neighbours' states, so its weight in the filled states and at the Fermi level can be too high."], "caution": "Some of these results are doubtful; see the notes after them.", "structure": {"cell": {"a": 4.607, "c": 21.401}, "sites": [["Sc", "6c", 0, 0, 0.3834], ["Mg", "6c", 0, 0, 0.1305], ["Pd", "3a", 0, 0, 0], ["Pd", "6c", 0, 0, 0.2565]], "relaxed_in": "r²SCAN", "starting_structure": "a calculated one from the Alexandria database"}, "values": {"filled_shells": {"Sc 3d": {"electrons_per_atom": 1.8, "centre_eV": -2.27, "lower_mark_eV": -4.5, "upper_mark_eV": -0.2}, "Pd 4d": {"electrons_per_atom": 9.4, "centre_eV": -3.56, "lower_mark_eV": -4.5, "upper_mark_eV": -2.5}}, "states_at_the_fermi_level_per_eV_per_atom": 0.57, "mean_states_per_eV_per_atom_in_ranges_from_the_fermi_level": {"−1.5 to 0 eV": 0.41, "−0.3 to 0 eV": 0.57, "0 to 0.3 eV": 0.46, "0 to 1.5 eV": 0.58}, "shares_at_the_fermi_level_percent": {"Sc 3d": 49, "Pd 4d": 8, "the rest": 43}, "states_at_the_fermi_level_per_eV_per_atom_of_its_element": {"Sc 3d": 0.97, "Pd 4d": 0.1}}, "ground_state": {"method": "r²SCAN", "program": "our DFT code", "energy_above_hull_meV_per_atom": 18, "magnetic_order": "none"}, "notes_on_the_results": {"notes": ["Within 1.5 eV of the Fermi level the density of states, per eV and atom and averaged over about 0.1 eV, is highest (1.15) at the upper end of that range. Within 1.5 eV of the Fermi level it is lowest (0.31) at +0.55 eV.", "The rest of the states lies in shells that aren't named, such as most elements' outer s, or in no orbital, as between the atoms. At the Fermi level it is so large that the named shells are a poor description. Most metals' empty p shells aren't projected on, so their neighbours' counts and shares take in part of that weight."]}, "run_times": {"this_property": ["Our DFT code, r²SCAN single point with density of states (7 atoms, 9×9×9 k-mesh, 17×17×17 k-mesh for the density of states): 21 s on 16 vCPUs (AMD EPYC)."]}}